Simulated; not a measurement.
{"formula": "Ba2Al6O11", "space_group": "Pnnm", "property": "relaxed structure and formation energy", "method": {"name": "r²SCAN", "program": "dft", "known_error": "On oxides and halides in our tests, it missed measured formation enthalpies by 0.07 eV per atom and volumes by 1% on average. Its competing phases and elements may have used any of our builds. Put on one zero, their energies agreed within 0.13 meV per atom in nine of ten, but about one magnetic run in fifty ended in another state."}, "notes": ["A learned potential took the relaxation's first steps, and DFT finished it. No distortion of lower symmetry was looked for, except any that an order of spins or orbitals brings, so the crystal may be unstable against one.", "The hull is built from a list of measured and predicted phases of these elements, in the same method. Most of those were relaxed by a learned potential and then loosely by DFT, which in a few left the potential's cell as it was.", "A label such as Ba1 counts that element's sites, in the structure's order.", "The formation energy is relative to bcc Ba, fcc Al and O₂ molecules.", "Our list of phases has no other structure of this formula, so none was compared.", "The gap in r²SCAN is typically 20 to 30% too narrow, by our tests."], "structure": {"cell": {"a": 4.923, "b": 22.766, "c": 8.483}, "sites": [["Ba", "4g", 0.0305, 0.1558, 0], ["Ba", "4g", 0.3936, 0.6386, 0], ["Al", "2a", 0, 0, 0], ["Al", "2c", 0, 0.5, 0], ["Al", "4e", 0, 0, 0.3327], ["Al", "8h", 0.011, 0.4274, 0.3194], ["Al", "8h", 0.1129, 0.2869, 0.2039], ["O", "4g", 0.0649, 0.2953, 0], ["O", "4g", 0.3274, 0.4579, 0], ["O", "4g", 0.3338, 0.0565, 0], ["O", "8h", 0.011, 0.3501, 0.3058], ["O", "8h", 0.0365, 0.7792, 0.2644], ["O", "8h", 0.1519, 0.9538, 0.1626], ["O", "8h", 0.1763, 0.5461, 0.1601]], "relaxed_in": "r²SCAN", "before_relaxation": {"source": "a guess, made by putting other elements into another crystal's structure, and relaxing or resizing it with learned potentials", "space_group": "Pnnm", "cell": {"a": 4.935, "b": 22.767, "c": 8.471}, "sites": [["Ba", "4g", 0.0297, 0.1553, 0], ["Ba", "4g", 0.3923, 0.6387, 0], ["Al", "2a", 0, 0, 0], ["Al", "2c", 0, 0.5, 0], ["Al", "4e", 0, 0, 0.3328], ["Al", "8h", 0.0117, 0.4273, 0.3191], ["Al", "8h", 0.1164, 0.2869, 0.2038], ["O", "4g", 0.069, 0.2954, 0], ["O", "4g", 0.3276, 0.4578, 0], ["O", "4g", 0.3337, 0.0566, 0], ["O", "8h", 0.0132, 0.35, 0.3056], ["O", "8h", 0.0345, 0.779, 0.2643], ["O", "8h", 0.1523, 0.9539, 0.1625], ["O", "8h", 0.1766, 0.5462, 0.1602]]}}, "values": {"formation_energy_eV_per_atom": -3.328, "energy_above_hull_meV_per_atom": 0, "cohesive_energy_eV_per_atom": 6.32, "band_gap_eV": 4.99, "gap_is_direct": false, "least_direct_gap_eV": 5.0, "density_g_per_cm3": 4.28, "volume_Å3_per_atom": 12.51, "magnetic_order": "none", "dimensions_of_bonding": 3, "is_polar": false, "nearest_neighbours_Å": {"Al–O": 1.74, "Ba–O": 2.59}, "neighbours": {"Ba1": "10 O at 2.71 to 3.18 Å", "Ba2": "9 O at 2.59 to 3.28 Å [2 more O at 3.77 Å]", "Al1": "6 O (4 at 1.89 and 2 at 2.09 Å) [AlO₆ octahedron, uneven bonds, angles 86 to 94°]", "Al2 and Al3": "6 O at 1.88 to 1.94 Å [AlO₆ octahedron, angles 83 to 96°]", "Al4 and Al5": "4 O at 1.74 to 1.80 Å [AlO₄ tetrahedron, angles 105 to 116°]", "O1": "2 Al at 1.76 Å (160° apart) and 3 Ba (1 at 2.71, 1 at 3.06 and 1 at 3.18 Å)", "O2": "3 Al (1 at 1.88 and 2 at 1.91 Å) and 1 Ba at 2.59 Å", "O3": "3 Al (2 at 1.80 and 1 at 2.09 Å, the nearest two 117° apart) and 1 Ba at 2.71 Å", "O4": "2 Al at 1.75 and 1.76 Å (148° apart) and 3 Ba (1 at 2.89, 1 at 3.04 and 1 at 3.28 Å)", "O5": "2 Al at 1.75 and 1.76 Å (123° apart) and 2 Ba at 2.71 and 2.83 Å", "O6 and O7": "3 Al at 1.74 to 1.94 Å and 1 Ba at 2.72 to 2.99 Å"}, "shortest_distances_of_other_pairs_Å": {"Al–Al": 2.82, "Ba–Al": 3.4}, "lowest_mixture_of_other_formulas": [{"formula": "BaAl2O4", "space_group": "P6_3", "share_of_atoms": 0.634, "formation_energy_eV_per_atom": -3.326, "structure_is_from": "the Materials Project"}, {"formula": "Ba7Al64O103", "space_group": "P-62m", "share_of_atoms": 0.366, "formation_energy_eV_per_atom": -3.324, "structure_is_from": "the Materials Project"}], "energy_above_that_mixture_meV_per_atom": -2}, "notes_on_the_results": {"notes": ["Through its 10 O, Ba1 shares a face with 1 Al, edges with 4 Ba and 8 Al, and corners with 4 Ba and 4 Al. Through its 9 O, Ba2 shares edges with 2 Ba and 9 Al, and corners with 6 Ba and 3 Al. Through its 4 to 6 O, each Al shares faces with 0 to 2 Ba, edges with 0 to 4 Ba and 0 to 4 Al, and corners with 0 to 2 Ba and 4 to 8 Al (Al–O–Al 117 to 160°).", "The relaxed crystal is itself among the listed phases, one built by analogy with a form of Ba₂Ga₆O₁₁.", "No moments survive from a start with parallel spins.", "The band gap is indirect, from the zone-boundary point k = (0, 0, 0.5) to Γ. The least direct gap lies at Γ. Here k is in the reciprocal axes of the conventional cell."]}, "run_times": {"relaxation_and_ground_state": ["The learned potential PET-MAD, first guess at the structure, which DFT may not use (76 atoms): 18 s on 4 vCPUs (Intel Xeon).", "r²SCAN single point, 2 runs (76 atoms): 32 s (48 k-points) and 44 s (15 k-points, spin-polarised) on 16 vCPUs (AMD EPYC).", "r²SCAN relaxation (76 atoms, 15 k-points, 5 steps): 23 s on 16 vCPUs (AMD EPYC).", "r²SCAN single point with band energies, 2 runs (76 atoms, 15 k-points): 28 s (bands at 18 k-points) and 61 s (bands at 44 k-points) on 16 vCPUs (AMD EPYC).", "Together these used 51 vCPU-minutes."]}}